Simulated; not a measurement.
{"material": "LaPt₂ on Ge(001)", "family": "metallic compounds on silicon and germanium", "design": {"semiconductor": "Ge", "face": "(001)", "contact": "LaPt2"}, "name": "LaPt₂ on Ge(001)", "semiconductor": "Ge", "semiconductor_face": "(001)", "contact": "LaPt2", "contact_structure": "relaxed from COD 1523578", "contact_space_group": "Fd-3m", "spin": "none, so any magnetic order is left out", "terminating_element": null, "segregated_element": null, "method": "Periodic cells of alternating semiconductor and contact, each with two interfaces and its own orientation of the contact, which takes the strain. The learned potential PET-MAD chose each cell's endings and arrangement. Our DFT code then relaxed all but the semiconductor's middle in r²SCAN (PAW, 480 eV). A barrier joins r²SCAN's Fermi level to the bulk's HSE06 band edges through the electrostatic potential in that middle, with spin–orbit coupling in the valence edge. It and the interface energy are means of the cell's two interfaces. The interface energy is against the bulk semiconductor and the strained contact, whose strain energy is the learned potential's, at the chemical potentials given, which are in the middle of any range that is left free, and against the pure element for any added atoms. That with no reservoir has each cell at the potentials that favour it least, of those that the two crystals allow. A relaxation has settled once its forces are under 0.12 eV/Å and the next step promises under 0.03 eV, or once they are under 0.35 eV/Å and two steps have gained under 0.03 eV.", "check_against_measurements": {"summary": "This method failed its comparison with measurements on such contacts. Against published barriers of 12 compound contacts on Si and Ge, half of them sputtered nitrides and most with one reading, it was 0.30 eV off (root mean square). The difference between two contacts was 0.36 eV off, which is worse than the 0.26 eV of predicting none, and had the right sign in only 7 of 18 pairs that differ by 0.2 eV or more. Three of the nitrides, including the worst miss, had an amorphous layer at the interface, which the calculation lacks, but it fails without them too. SiGe and interface energies are unchecked. So these values are this method's, and aren't known to be a real contact's.", "properties": {}}, "known_limit": "In the comparison with measurements, six of the seven contacts on Ge whose electron barriers were calculated under 0.35 eV measure 0.49 to 0.60 eV. So a low calculated electron barrier on Ge, or a high one for holes, is probably not a real contact's.", "notes": ["every interface is clean and at 0 K; the search lets the outer 3 to 4 Å of each crystal mix, which for a reactive metal can take up most or all of the contact, as that may be only 11 Å thick", "the search is short and can miss the lowest arrangement, and the barriers have no image lowering or band bending", "the k-mesh is shifted to leave out the zone's centre, so states at a band's very edge aren't sampled; a negative barrier means that the Fermi level lies in the band, and its size is rough", "VASP supplied the band edges' small steps from the k-mesh to the true extrema, and the spin–orbit shift"], "caution": "Some of these results are doubtful; see the notes after them.", "electron_barrier_eV": 0.34, "hole_barrier_eV": 0.31, "hse06_band_gap_eV": 0.65, "interface_energy_J_per_m2": 0.19, "interface_energy_with_no_reservoir_J_per_m2": 0.95, "values_are": "means over the cells", "cells_without_a_result": 0, "barrier_standard_error_eV": 0.24, "barrier_standard_error_is": "from the difference between a cell's two interfaces", "chemical_potentials_against_the_elements_eV": {"Ge": 0.0, "La": -1.74, "Pt": -0.87}, "cells": [{"contact_face": "(100)", "contact_strains_percent": [2.6, 2.6], "area_angstrom2": 64.4, "formula": "Ge59La16Pt25", "electron_barrier_eV": 0.34, "hole_barrier_eV": 0.31, "interface_energy_J_per_m2": 0.19, "rough_electron_barriers_at_the_semiconductors_upper_and_lower_faces_from_the_field_in_its_middle_eV": [0.1, 0.58], "k_mesh": [4, 4, 1], "largest_force_eV_per_angstrom": 0.046, "relaxation_settled": true, "thickest_mixed_layer_angstrom": 2.1, "contact_atoms": 41, "contact_atoms_over_3.6_angstrom_from_the_semiconductors": 17, "structure_from_the_learned_potential": {"lattice_angstrom": [[8.027, 0.0, 0.0], [0.0, 8.027, 0.0], [-3.208, 1.875, 34.242]], "species": ["Pt", "Pt", "Pt", "Pt", "La", "La", "Pt", "Pt", "Pt", "Pt", "Ge", "Ge", "Ge", "Ge", "La", "La", "Pt", "Ge", "Ge", "Ge", "Ge", "Ge", "Ge", "Ge", "Ge", "Ge", "Ge", "Ge", "Ge", "Ge", "Ge", "Ge", "Ge", "Ge", "Ge", "Ge", "Ge", "Ge", "Ge", "Ge", "Ge", "Ge", "Ge", "Ge", "Ge", "Ge", "Ge", "Ge", "Ge", "Ge", "Ge", "Ge", "Ge", "Ge", "Ge", "Ge", "Ge", "Ge", "Ge", "Ge", "Ge", "Ge", "Ge", "Ge", "Ge", "Ge", "Ge", "Ge", "La", "La", "La", "La", "Ge", "Ge", "Ge", "Ge", "Pt", "Pt", "Pt", "Pt", "La", "La", "Pt", "Pt", "Pt", "Pt", "La", "La", "Pt", "Pt", "Pt", "Pt", "La", "La", "Pt", "Pt", "Pt", "Pt", "La", "La"], "cartesian_positions_angstrom": [[5.38, 0.205, -13.983], [3.347, 2.174, -13.997], [1.364, 4.318, -13.961], [7.448, 6.334, -13.917], [6.397, 3.255, -12.678], [2.476, 7.376, -12.336], [3.469, 4.199, -12.194], [1.404, 2.249, -12.066], [7.373, 0.358, -11.993], [5.45, 6.286, -12.004], [1.247, 4.596, -11.206], [5.233, 0.412, -10.796], [4.679, 4.804, -10.211], [7.9, 1.99, -10.071], [7.369, 6.214, -9.526], [3.064, 2.136, -9.463], [6.092, 3.317, -8.812], [2.127, 7.369, -8.645], [2.138, 4.842, -8.524], [5.964, 0.764, -8.36], [8.004, 4.004, -7.264], [4.286, 4.008, -7.173], [0.112, 0.04, -7.117], [4.004, 7.992, -7.05], [4.063, 5.976, -5.671], [3.96, 2.025, -5.677], [-0.045, 6.002, -5.718], [0.055, 2.07, -5.709], [6.02, 2.007, -4.257], [6.02, 6.02, -4.257], [2.007, 2.007, -4.257], [2.007, 6.02, -4.257], [6.02, 4.013, -2.838], [6.02, 8.027, -2.838], [2.007, 4.013, -2.838], [2.007, 8.027, -2.838], [0.0, 0.0, -1.419], [0.0, 4.013, -1.419], [4.013, 0.0, -1.419], [4.013, 4.013, -1.419], [0.0, 2.007, 0.0], [0.0, 6.02, 0.0], [4.013, 2.007, 0.0], [4.013, 6.02, 0.0], [2.007, 6.02, 1.419], [2.007, 2.007, 1.419], [6.02, 6.02, 1.419], [6.02, 2.007, 1.419], [2.007, 8.027, 2.838], [2.007, 4.013, 2.838], [6.02, 8.027, 2.838], [6.02, 4.013, 2.838], [4.013, 4.013, 4.257], [4.013, 0.0, 4.257], [8.027, 4.013, 4.257], [8.027, 0.0, 4.257], [3.998, 6.018, 5.688], [4.008, 2.008, 5.688], [8.02, 6.021, 5.689], [8.012, 2.005, 5.689], [2.0, 1.944, 7.117], [1.996, 6.078, 7.13], [6.011, 5.956, 7.118], [6.01, 2.066, 7.131], [2.146, 4.0, 8.529], [6.148, 8.012, 8.53], [2.122, 0.005, 8.66], [6.139, 4.02, 8.667], [4.099, 6.009, 9.913], [0.085, 1.995, 9.907], [0.105, 6.055, 10.062], [4.112, 2.036, 10.065], [2.065, 4.03, 11.129], [6.085, 0.022, 11.13], [5.83, 3.764, 11.993], [1.816, 7.765, 12.02], [6.169, 6.112, 12.671], [2.151, 2.093, 12.673], [0.148, 4.095, 12.691], [4.17, 0.094, 12.696], [3.24, 5.183, 13.608], [7.238, 1.189, 13.616], [2.103, 0.035, 14.581], [6.104, 4.062, 14.576], [0.103, 6.044, 14.704], [4.1, 2.06, 14.719], [5.208, 7.172, 15.596], [1.233, 3.165, 15.602], [6.205, 2.128, 16.507], [2.179, 6.138, 16.531], [0.154, 0.107, 16.492], [4.197, 4.148, 16.549], [7.186, 5.129, 17.492], [3.193, 1.122, 17.518], [6.196, 0.132, 18.416], [2.204, 4.16, 18.468], [0.196, 2.098, 18.386], [4.155, 6.159, 18.465], [1.139, 7.202, 19.383], [5.267, 3.054, 19.411]]}, "structure_relaxed_in_r2scan": {"lattice_angstrom": [[8.027, 0.0, 0.0], [0.0, 8.027, 0.0], [-3.291, 1.87, 34.285]], "species": ["Pt", "Pt", "Pt", "Pt", "La", "La", "Pt", "Pt", "Pt", "Pt", "Ge", "Ge", "Ge", "Ge", "La", "La", "Pt", "Ge", "Ge", "Ge", "Ge", "Ge", "Ge", "Ge", "Ge", "Ge", "Ge", "Ge", "Ge", "Ge", "Ge", "Ge", "Ge", "Ge", "Ge", "Ge", "Ge", "Ge", "Ge", "Ge", "Ge", "Ge", "Ge", "Ge", "Ge", "Ge", "Ge", "Ge", "Ge", "Ge", "Ge", "Ge", "Ge", "Ge", "Ge", "Ge", "Ge", "Ge", "Ge", "Ge", "Ge", "Ge", "Ge", "Ge", "Ge", "Ge", "Ge", "Ge", "La", "La", "La", "La", "Ge", "Ge", "Ge", "Ge", "Pt", "Pt", "Pt", "Pt", "La", "La", "Pt", "Pt", "Pt", "Pt", "La", "La", "Pt", "Pt", "Pt", "Pt", "La", "La", "Pt", "Pt", "Pt", "Pt", "La", "La"], "cartesian_positions_angstrom": [[5.44, 0.184, -14.052], [3.452, 2.165, -14.024], [1.478, 4.281, -14.112], [7.59, 6.333, -13.955], [6.464, 3.251, -12.756], [2.49, 7.321, -12.278], [3.466, 4.214, -12.256], [1.452, 2.288, -12.148], [7.434, 0.378, -12.056], [5.57, 6.294, -12.088], [1.37, 4.532, -10.943], [5.288, 0.432, -10.807], [4.799, 4.769, -10.381], [7.978, 1.991, -10.085], [7.342, 6.233, -9.544], [3.074, 2.105, -9.513], [6.0, 3.353, -8.818], [2.122, 7.315, -8.622], [1.995, 4.765, -8.393], [5.965, 0.823, -8.39], [7.874, 4.027, -7.22], [4.206, 3.991, -7.184], [0.1, 0.043, -7.124], [4.018, 7.987, -7.053], [4.056, 5.961, -5.676], [3.955, 2.018, -5.671], [-0.05, 6.008, -5.699], [0.045, 2.075, -5.712], [6.02, 2.007, -4.257], [6.02, 6.02, -4.257], [2.007, 2.007, -4.257], [2.007, 6.02, -4.257], [6.02, 4.013, -2.838], [6.02, 8.027, -2.838], [2.007, 4.013, -2.838], [2.007, 8.027, -2.838], [0.0, 0.0, -1.419], [0.0, 4.013, -1.419], [4.013, 0.0, -1.419], [4.013, 4.013, -1.419], [0.0, 2.007, 0.0], [0.0, 6.02, 0.0], [4.013, 2.007, 0.0], [4.013, 6.02, 0.0], [2.007, 6.02, 1.419], [2.007, 2.007, 1.419], [6.02, 6.02, 1.419], [6.02, 2.007, 1.419], [2.007, 8.027, 2.838], [2.007, 4.013, 2.838], [6.02, 8.027, 2.838], [6.02, 4.013, 2.838], [4.013, 4.013, 4.257], [4.013, 0.0, 4.257], [8.027, 4.013, 4.257], [8.027, 0.0, 4.257], [3.985, 6.014, 5.679], [4.003, 2.009, 5.687], [8.014, 6.024, 5.686], [8.0, 2.0, 5.681], [1.995, 1.948, 7.097], [1.993, 6.08, 7.136], [6.004, 5.962, 7.096], [6.009, 2.066, 7.138], [2.275, 3.993, 8.515], [6.276, 8.003, 8.521], [2.186, 0.016, 8.636], [6.199, 4.032, 8.631], [4.128, 6.018, 9.924], [0.117, 2.001, 9.908], [0.115, 6.063, 10.059], [4.131, 2.06, 10.056], [2.076, 4.045, 11.12], [6.102, 0.049, 11.128], [5.816, 3.748, 12.031], [1.829, 7.778, 12.003], [6.152, 6.13, 12.661], [2.143, 2.119, 12.682], [0.155, 4.109, 12.699], [4.191, 0.122, 12.71], [3.231, 5.215, 13.568], [7.272, 1.197, 13.591], [2.1, 0.039, 14.575], [6.082, 4.084, 14.579], [0.088, 6.063, 14.694], [4.087, 2.084, 14.712], [5.193, 7.158, 15.586], [1.236, 3.195, 15.591], [6.214, 2.142, 16.474], [2.176, 6.145, 16.507], [0.158, 0.132, 16.483], [4.206, 4.163, 16.57], [7.191, 5.135, 17.503], [3.184, 1.145, 17.501], [6.154, 0.131, 18.357], [2.182, 4.166, 18.453], [0.182, 2.122, 18.362], [4.096, 6.173, 18.467], [1.124, 7.232, 19.378], [5.285, 3.015, 19.417]]}}], "notes_on_the_results": {"notes": ["at electron barriers under 0.28 eV the Fermi level is inside r²SCAN's own conduction band, whose electrons may hold the barrier up", "in its cell the two crystals have mixed, so the interface isn't abrupt: the barrier there is that of the mixed layer found, and not of the contact's own crystal and face, and the interface energy includes the heat of that reaction, as far as this thin cell and short search let it go", "the search could add or remove atoms at the chemical potentials given, as if from a reservoir, and the interface energy includes what that gained; had the two crystals been their only source, with pure elements left over, the same cells would give 0.95 J/m², or less if those elements reacted in turn"]}, "run_times": ["structure search with the learned potential PET-MAD, 2 runs (100 to 139 atoms): 543 to 887 s each on 16 vCPUs (AMD EPYC).", "r²SCAN relaxation in our DFT code (100 atoms): 129 s on 16 vCPUs (AMD EPYC).", "r²SCAN single point in our DFT code (100 atoms): 410 s on 16 vCPUs (AMD EPYC)."]}